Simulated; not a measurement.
{"material": "amorphous SiO₂/largely crystalline HfO₂ with an oxide layer of 50% Li and 50% P", "family": "dipole layers between amorphous silica and largely crystalline hafnia", "design": {"dopant": "Li", "codopant": "P", "share": 50}, "added_cations_1e14_per_cm2": {"Li": 3.63, "P": 3.63}, "method": "Learned potentials made this structure. NEP89 quenched the two films, and PET-MAD relaxed them, and then, with every mass set to 25 u, melted the middle of the stack at 5000 K, held it at 3200 K for 4.5 ps, cooled it to 1400 K in 9 ps and then to 100 K, and relaxed it. r²SCAN at 500 eV (PAW, Γ point, dipole correction) then relaxed it for up to 12 steps, towards 0.12 eV/Å. Atoms tagged 0 stayed where the potentials put them, and those tagged 2 moved as one body. The undoped stacks' and crystalline oxides' values were calculated beforehand in the DFT code, with the same PAW files. A threshold shift is the vacuum step of a blank, which is the same stack with a layer of HfO₂, less this stack's. In trials with P alone, no chain of bonds joined the silica to the hafnia in 3 of 16 cells. The shift of such a cell is that of two separate faces with the oxide between them, and not of a bonded gate stack.", "check_against_measurements": "This method missed its check: for six elements, differences between mean shifts were 0.32 V off, where 0.25 was allowed and predicting no change gives 0.44. That supports a large change's direction, and not its size. The other quantities are unchecked. No measured shift was compared for Li. No measured shift was compared for P.", "limits": "There is no silicon channel, gate metal or fixed charge, and the layer was put at the interface by hand. The potentials have no explicit long-range electrostatics. PET-MAD's energies favour large dipoles more than r²SCAN's do, so it probably exaggerates differences between layers. The slab's free faces can set its gap. The melt's height is fixed by an assumed volume for each oxide, which the added thickness mostly repeats.", "note": "This is one small glass. Its step scatters from glass to glass by 0.6 to 1.2 V, depending on the layer, so only the mean of many is a prediction. A state's shares are as the DFT code divides it among the atoms, and another division would give other shares.", "zero_of_the_shifts": "The blank only adds HfO₂ to HfO₂, which should shift nothing, yet its vacuum step lies 0.26 ± 0.05 V from that of the stack with no layer, for an unknown cause. So the zero of these shifts is unsure by about that much, and those from the blank were mostly more negative than the measured ones.", "threshold_shift_of_all_cells_V": {"mean": -0.717, "standard_error": 0.1, "cells": 127, "mean_from_the_stack_with_no_layer": -0.445}, "r2SCAN": {"vacuum_step_hafnia_less_silica_eV": -1.249, "slab_gap_eV": 3.229, "highest_filled_state_shares": {"Si": 0.04, "O": 0.91, "Hf": 0.01, "Li": 0.03, "P": 0.01}, "lowest_empty_state_shares": {"Si": 0.0, "O": 0.43, "Hf": 0.57, "Li": 0.0, "P": 0.0}, "threshold_shift_V": -0.664, "largest_force_left_eV_per_angstrom": 0.088, "dopants": {"Li": {"effective_coordination_number": 2.66, "oxygen_bond_angstrom": 1.954, "share_of_its_oxygens_on_Si": 0.42, "share_of_its_oxygens_on_Hf": 0.58}, "P": {"effective_coordination_number": 3.89, "oxygen_bond_angstrom": 1.542, "share_of_its_oxygens_on_Si": 0.33, "share_of_its_oxygens_on_Hf": 0.47}}, "Si_O_Si_bridges": 40, "oxygens_on_one_Si": 15, "O_O_bonds": 0}, "structure_from_the_learned_potentials": {"cell_angstrom": [10.5, 10.5, 29.0], "elements": "Si Si O O O O Si Si O Si Si Si O O Si O O O O O Si Si Si O Si Si O O Si Si O Si O O O O O Si Si O O O O O O O O O O O Si O Si O O O Si O O O Si O O O O O O O O Si Si O O O O O O O O Hf Hf O Hf Hf O O Hf O O Hf Hf O O O Hf O O O O O O O Hf O O Hf Hf Hf Hf O O Hf Hf O O O Hf Hf O O O O O O Hf O O Hf Hf O O O O Hf O O Hf O O O Hf O Hf O Li O P O O Li O O O O Li O Li P O O P O P O", "tags": "01010001011101111101010101100000111011110001101110110101101000011001101012222211222222211221121212121111111222211221222111212212121221111122111111111111111111111111", "positions_angstrom": [[0.085, 1.847, 6.305], [1.052, 8.169, 9.369], [5.733, 1.923, 8.967], [2.426, 2.081, 11.565], [9.48, 2.924, 5.674], [9.494, 8.159, 6.245], [8.336, 3.964, 6.3], [3.29, 0.798, 12.047], [6.788, 7.422, 6.015], [2.587, 3.623, 11.086], [6.935, 1.637, 10.003], [1.249, 10.443, 14.168], [6.843, 3.628, 5.726], [2.353, 4.322, 14.131], [5.2, 9.439, 10.62], [1.182, 4.48, 11.349], [6.072, 8.801, 11.833], [8.581, 10.105, 12.491], [8.656, 5.58, 6.196], [6.988, 9.915, 14.503], [0.212, 9.227, 6.596], [10.018, 4.492, 11.156], [4.4, 2.756, 8.572], [0.143, 9.242, 14.003], [8.275, 7.118, 6.677], [8.944, 7.042, 9.701], [1.121, 8.795, 10.788], [4.267, 8.167, 5.233], [3.259, 9.254, 5.984], [3.869, 7.798, 8.352], [1.657, 8.867, 5.872], [5.261, 3.991, 5.987], [7.018, 2.36, 13.612], [6.879, 4.894, 12.946], [9.234, 0.584, 18.672], [4.216, 2.88, 5.362], [3.948, 10.412, 10.834], [5.457, 2.04, 13.961], [6.192, 5.859, 14.076], [3.43, 3.472, 9.689], [1.594, 2.156, 5.756], [10.28, 0.24, 6.109], [2.362, 7.375, 8.78], [4.875, 8.263, 9.582], [0.178, 1.183, 14.294], [8.092, 7.309, 8.297], [8.381, 1.527, 9.337], [2.287, 10.44, 12.92], [9.194, 3.756, 12.398], [3.715, 9.208, 7.554], [7.569, 3.485, 12.543], [8.395, 8.27, 10.634], [5.203, 6.975, 5.912], [6.427, 5.582, 15.611], [8.313, 3.641, 7.881], [6.655, 0.004, 10.412], [7.6, 9.359, 11.529], [0.012, 2.103, 7.906], [10.462, 6.95, 9.234], [4.516, 6.73, 7.352], [3.172, 1.799, 6.033], [5.078, 5.465, 5.287], [3.427, 1.845, 7.644], [9.006, 5.733, 10.752], [10.019, 3.484, 9.94], [3.462, 0.288, 5.476], [4.916, 3.97, 7.599], [4.656, 1.249, 12.827], [6.995, 2.794, 11.143], [9.313, 2.744, 8.774], [2.084, 6.226, 16.687], [0.502, 9.185, 8.214], [8.146, 9.422, 20.144], [4.37, 4.262, 21.954], [1.894, 2.506, 23.712], [4.702, 6.011, 23.766], [9.952, 2.504, 23.766], [1.894, 6.009, 23.712], [3.068, 9.5, 20.175], [1.756, 9.771, 17.307], [3.26, 9.508, 22.239], [7.142, 9.51, 23.71], [5.848, 7.757, 23.34], [0.596, 4.254, 23.341], [4.37, 0.759, 21.955], [1.842, 7.759, 21.753], [0.595, 7.755, 23.34], [0.517, 8.988, 19.178], [4.484, 2.178, 17.552], [0.598, 0.755, 23.341], [8.51, 9.507, 22.238], [9.703, 6.972, 17.66], [8.657, 1.563, 16.131], [9.622, 0.756, 21.954], [2.154, 4.343, 19.616], [7.093, 7.755, 21.753], [3.13, 2.604, 20.089], [1.894, 9.507, 23.712], [7.284, 8.07, 18.19], [7.144, 6.01, 23.713], [3.684, 10.155, 17.65], [3.674, 5.891, 16.57], [7.089, 4.002, 19.612], [4.75, 7.69, 18.673], [1.682, 0.9, 18.586], [9.115, 10.378, 14.872], [2.104, 7.713, 19.664], [3.259, 6.011, 22.239], [5.845, 0.758, 23.341], [4.702, 9.508, 23.765], [7.14, 2.507, 23.71], [3.861, 0.792, 19.239], [9.234, 8.839, 18.216], [9.953, 6.005, 23.763], [1.842, 4.258, 21.756], [2.115, 7.69, 17.593], [8.509, 2.505, 22.24], [8.51, 6.006, 22.238], [4.7, 2.511, 23.767], [1.532, 5.007, 17.719], [5.95, 5.144, 18.575], [2.153, 10.291, 15.473], [9.62, 4.254, 21.955], [8.522, 2.423, 20.214], [3.26, 2.51, 22.238], [7.092, 0.757, 21.754], [0.391, 3.318, 19.425], [5.845, 4.259, 23.342], [9.935, 5.328, 18.618], [7.09, 4.259, 21.756], [3.227, 5.989, 20.144], [1.842, 0.76, 21.754], [9.621, 7.757, 21.951], [6.244, 8.257, 19.812], [5.605, 10.129, 19.715], [8.449, 5.577, 19.982], [7.329, 0.822, 19.559], [0.735, 6.074, 19.892], [4.371, 7.76, 21.952], [9.952, 9.505, 23.765], [0.154, 1.379, 19.743], [5.977, 2.323, 19.664], [5.423, 6.441, 17.195], [10.17, 9.722, 16.613], [10.207, 7.485, 15.447], [8.383, 8.314, 15.514], [3.702, 4.528, 13.591], [1.155, 6.453, 15.464], [8.527, 3.648, 17.837], [10.448, 9.196, 12.067], [6.521, 0.674, 17.493], [4.711, 3.468, 14.167], [4.536, 5.841, 13.76], [8.944, 3.919, 15.38], [5.309, 9.408, 17.335], [3.719, 4.356, 12.024], [0.259, 3.448, 14.511], [6.944, 8.465, 14.98], [5.311, 1.254, 15.373], [6.763, 7.399, 13.82], [8.31, 3.031, 16.392], [5.797, 8.222, 15.958], [5.706, 1.766, 16.798], [6.658, 2.996, 16.458]]}, "structure_after_r2SCAN": {"cell_angstrom": [10.5, 10.5, 29.0], "elements": "Si Si O O O O Si Si O Si Si Si O O Si O O O O O Si Si Si O Si Si O O Si Si O Si O O O O O Si Si O O O O O O O O O O O Si O Si O O O Si O O O Si O O O O O O O O Si Si O O O O O O O O Hf Hf O Hf Hf O O Hf O O Hf Hf O O O Hf O O O O O O O Hf O O Hf Hf Hf Hf O O Hf Hf O O O Hf Hf O O O O O O Hf O O Hf Hf O O O O Hf O O Hf O O O Hf O Hf O Li O P O O Li O O O O Li O Li P O O P O P O", "tags": "01010001011101111101010101100000111011110001101110110101101000011001101012222211222222211221121212121111111222211221222111212212121221111122111111111111111111111111", "positions_angstrom": [[0.085, 1.847, 6.305], [1.043, 8.158, 9.363], [5.733, 1.923, 8.967], [2.478, 1.957, 11.619], [9.48, 2.924, 5.674], [9.494, 8.159, 6.245], [8.336, 3.964, 6.3], [3.333, 0.678, 12.125], [6.788, 7.422, 6.015], [2.615, 3.508, 11.157], [6.932, 1.582, 9.991], [1.342, 10.212, 14.273], [6.843, 3.628, 5.726], [2.387, 4.036, 14.262], [5.236, 9.37, 10.646], [1.203, 4.362, 11.399], [6.106, 8.726, 11.853], [8.61, 9.991, 12.53], [8.656, 5.58, 6.196], [7.128, 9.655, 14.666], [0.212, 9.227, 6.596], [10.035, 4.42, 11.198], [4.4, 2.756, 8.572], [0.224, 9.029, 14.053], [8.275, 7.118, 6.677], [8.959, 6.992, 9.698], [1.098, 8.762, 10.791], [4.267, 8.167, 5.233], [3.259, 9.254, 5.984], [3.869, 7.798, 8.352], [1.657, 8.867, 5.872], [5.261, 3.991, 5.987], [7.072, 2.204, 13.655], [6.845, 4.732, 12.977], [9.401, 0.176, 18.821], [4.216, 2.88, 5.362], [3.972, 10.313, 10.891], [5.527, 1.862, 14.057], [6.19, 5.652, 14.157], [3.453, 3.415, 9.746], [1.594, 2.156, 5.756], [10.28, 0.24, 6.109], [2.362, 7.375, 8.78], [4.9, 8.231, 9.572], [0.274, 0.942, 14.483], [8.092, 7.309, 8.297], [8.374, 1.514, 9.311], [2.348, 10.308, 13.009], [9.183, 3.662, 12.405], [3.715, 9.208, 7.554], [7.573, 3.345, 12.576], [8.401, 8.204, 10.633], [5.203, 6.975, 5.912], [6.538, 5.31, 15.662], [8.313, 3.641, 7.881], [6.661, -0.054, 10.405], [7.63, 9.283, 11.548], [0.012, 2.103, 7.906], [10.468, 6.93, 9.202], [4.516, 6.73, 7.352], [3.172, 1.799, 6.033], [5.078, 5.465, 5.287], [3.427, 1.845, 7.644], [9.063, 5.69, 10.767], [10.021, 3.455, 9.949], [3.462, 0.288, 5.476], [4.916, 3.97, 7.599], [4.7, 1.09, 12.923], [6.986, 2.686, 11.177], [9.313, 2.744, 8.774], [2.3, 5.909, 16.82], [0.502, 9.185, 8.214], [8.316, 9.023, 20.282], [4.58, 3.869, 22.099], [2.104, 2.114, 23.857], [4.913, 5.619, 23.911], [10.162, 2.111, 23.911], [2.104, 5.616, 23.857], [3.26, 9.11, 20.321], [1.891, 9.395, 17.402], [3.47, 9.116, 22.384], [7.353, 9.117, 23.855], [6.058, 7.365, 23.485], [0.806, 3.861, 23.486], [4.58, 0.367, 22.1], [2.052, 7.366, 21.898], [0.805, 7.362, 23.485], [0.698, 8.567, 19.306], [4.626, 1.843, 17.707], [0.808, 0.362, 23.486], [8.721, 9.114, 22.384], [9.882, 6.584, 17.787], [8.787, 1.245, 16.297], [9.832, 0.363, 22.099], [2.369, 3.961, 19.75], [7.303, 7.362, 21.898], [3.32, 2.208, 20.234], [2.104, 9.114, 23.857], [7.456, 7.616, 18.348], [7.354, 5.617, 23.858], [3.812, 9.787, 17.756], [3.895, 5.577, 16.732], [7.321, 3.659, 19.755], [4.913, 7.344, 18.82], [1.814, 0.482, 18.737], [9.236, 10.061, 15.056], [2.323, 7.321, 19.8], [3.469, 5.618, 22.384], [6.055, 0.365, 23.486], [4.912, 9.115, 23.91], [7.35, 2.114, 23.856], [3.964, 0.378, 19.362], [9.407, 8.436, 18.401], [10.163, 5.612, 23.908], [2.053, 3.865, 21.901], [2.318, 7.353, 17.743], [8.719, 2.112, 22.385], [8.72, 5.613, 22.383], [4.91, 2.118, 23.912], [1.742, 4.686, 17.848], [6.19, 4.845, 18.761], [2.235, 9.977, 15.576], [9.83, 3.861, 22.1], [8.762, 2.027, 20.355], [3.47, 2.117, 22.384], [7.302, 0.364, 21.899], [0.601, 2.948, 19.528], [6.055, 3.866, 23.487], [10.163, 4.96, 18.762], [7.3, 3.866, 21.901], [3.446, 5.595, 20.287], [2.053, 0.367, 21.899], [9.831, 7.364, 22.096], [6.417, 7.866, 19.963], [5.784, 9.753, 19.815], [8.69, 5.208, 20.15], [7.491, 0.45, 19.686], [0.959, 5.676, 20.049], [4.581, 7.367, 22.097], [10.162, 9.112, 23.91], [0.292, 1.029, 19.888], [6.233, 1.989, 19.789], [5.657, 6.12, 17.345], [10.271, 9.323, 16.746], [10.329, 7.107, 15.6], [8.503, 7.944, 15.53], [3.721, 4.306, 13.718], [1.391, 6.214, 15.598], [8.73, 3.312, 17.978], [10.46, 9.128, 12.112], [6.639, 0.331, 17.584], [4.768, 3.276, 14.285], [4.525, 5.636, 13.915], [9.059, 3.592, 15.503], [5.47, 9.084, 17.52], [3.737, 4.19, 12.144], [0.351, 2.987, 14.65], [7.05, 8.188, 15.088], [5.442, 1.052, 15.464], [6.72, 7.205, 13.894], [8.452, 2.716, 16.537], [5.966, 7.945, 16.132], [5.84, 1.458, 16.926], [6.811, 2.699, 16.655]]}, "run_times": ["melt and quench of 2 cells with the learned potential PET-MAD, 64 runs (164 atoms): 2,331 to 5,961 s each on 4 vCPUs (AMD EPYC, Intel Xeon).", "r²SCAN relaxation, 128 runs (164 atoms): 110 to 1,378 s each on 16 vCPUs (AMD EPYC, Intel Xeon).", "HSE06 single point, 4 runs (164 atoms): 411 to 694 s each on 16 vCPUs (AMD EPYC, Intel Xeon)."]}